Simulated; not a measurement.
{"stack_from_the_bottom_up": "N-terminated TiN(111) | Al3Sc(111)", "subject": "The electrical resistance and the adhesion of a clean, sharp join of two conductors, as at the floor of a via in a chip's wiring.", "series": ["Sharp joins of Al3Sc and TiN (what changes is their faces or their orientation, and with those the strains of the match)", "Sharp joins with N-terminated TiN(111) (what changes is the other conductor, and with it the match of the lattices)", "Sharp joins with Al3Sc(111) (what changes is the other conductor, and with it the match of the lattices)"], "method": {"structure": "Plane-wave PAW r²SCAN in our DFT code, at 0 K, with a smooth cutoff centred on 510 eV and no spin–orbit coupling. The slab has 56 atoms and 30 Å², with vacuum beyond it and a dipole correction. Its crystals share one plane lattice, at which each bulk was relaxed along the normal. Each lead's outer planes keep that bulk's spacing, and the upper ones move as one block. The rest was relaxed with 28 k-points in the plane and 0.2 eV of Gaussian smearing, without spin.", "search": "The learned potentials PET-MAD-XS and PET-MAD proposed forms, in 360 relaxations and short anneals. Those varied each crystal's translation and twin, and the number of each lead's atoms at its face (by whole formula units), which come from or go to its bulk. 2 of 2 independent searches ended within 0.01 J/m² of PET-MAD's lowest. r²SCAN relaxed 4 forms, and the lowest that kept both leads' crystals whole is given. The faces, their terminations and orientation, and the repeat were chosen, and not searched. The interfaces were kept sharp, so mixing and reaction weren't tried.", "resistance": "Landauer transmission at zero bias between two semi-infinite perfect crystals, from plane-wave PAW DFT in our DFT code, in r²SCAN, PBEsol and LAK (the meta-GGA of Lebeda, Aschebrock and Kümmel), all on one structure. The junction's potential comes from a slab of 104 atoms, with about 15 Å or more of each crystal, k-points that span 38 Å or more, a Gaussian smearing of 0.1 eV and no search for lower electronic states. Each crystal's potential comes from a bulk run of its own. The plane waves fade out smoothly around 510 eV in r²SCAN, 480 eV in PBEsol and 570 eV in LAK. The conductance per area, G, is averaged over the electrons' energies at 300 K, with the atoms at rest, and is summed over 164 inequivalent k-points in r²SCAN, on a fixed mesh of 18×18. With G₁ and G₂ the perfect crystals' ballistic conductances, the specific resistance is 1/G − (1/G₁ + 1/G₂)/2, a formula that takes the arriving electrons' directions to be randomised. 1 fΩ m² is 10⁻¹⁵ Ω m².", "adhesion": "The work of adhesion parts two materials. A bare lead is left with a perfect, pure face, for which any atoms come from or go to its bulk. Each half keeps the stack's plane lattice, and was shaken and relaxed by r²SCAN, with no search for reconstructions. The energies are single points with 52 k-points and 0.15 eV of smearing, extrapolated to none, each with a search for lower electronic states, which tries other magnetic orders in r²SCAN only. PBEsol and RPBE use r²SCAN's structures, scaled evenly to their own mean volume of the two leads."}, "checks_and_errors": {"resistance": "This method missed its lab check. On sharp joins of 27 pairs of elemental metals, the main method differed from the resistances measured in cold, mostly sputtered multilayers by a factor of 1.8 on average, with 16 too high, and several off by over threefold. A magnet counted by a quarter of the sum of its two spins' resistances. Without the 4 pairs that mix most in those samples the mean factor was 1.6. Where two pairs' measurements differ by over 75%, it ordered them rightly 83% of the time. Through a layer of h-BN it was many orders of magnitude under the one measurement, whose transferred sheet may not have been in clean contact. We found no usable measurement for a conducting liner, a residue or a compound's join. As a second code, SIESTA with TBtrans repeated 88 of our smaller junctions in PBEsol, on the same structures and by the same formula. Of those, 53 had a liner or residue, and 81 were drawn at random. It gave no result on 2 more. It hadn't finished 2 more. Our DFT code's whole resistance differed from SIESTA's by a median 1.9%, and by at most 17%.", "adhesion": "Works of adhesion missed our lab check, on 12 similar pairs, nearly all with Cu. Clean cells at 0 K differed from the measurements, most of which were made hot, by 99% of their size on average (10 too high).", "our_tests_of_these_stacks": "In 12 stacks, longer leads with refined k-points moved the resistance by under 4%, but by 9% through graphene. In eight, denser k-points moved the work by under 1%. Relaxing 4 Å more of each lead moved the work by up to 3%, and the resistance by up to 4% in six joins and by 5, 9 and 21% through three crystalline films. In 12 joins drawn at random, a search of twice the effort from another seed found a form over 0.01 J/m² lower once, by 0.02 J/m². Another orientation can change both values far more. ", "limits": "A real join is often rough, mixed or contaminated. A small repeat has no widely spaced misfit dislocations, and fixes the crystals' orientation and strain."}, "layers_in_r²SCAN": {"lower TiN": {"crystal": "rock salt", "surface_cells": 4, "principal_strains_in_the_plane_percent": [-1.7, -1.7], "strain_along_the_normal_percent": 1.1}, "upper Al3Sc": {"crystal": "L12", "surface_cells": 1, "principal_strains_in_the_plane_percent": [1.8, 1.8], "strain_along_the_normal_percent": -0.7, "least_angle_between_its_closest_rows_of_metal_atoms_and_those_of_the_crystal_below_deg": 0}, "atoms_added_to_the_lower_and_the_upper_lead's_perfect_face": [0, 0]}, "resistance": {"by_method": {"r²SCAN": {"specific_resistance_fOhm_m2": 2.64, "conductance_per_fOhm_m2": 0.2543, "perfect_crystal's_ballistic_conductance_per_fOhm_m2": {"lower TiN": 1.32, "upper Al3Sc": 0.548}, "percent_of_channels_reflected": {"lower TiN": 80.7, "upper Al3Sc": 53.6}, "percent_that_must_reflect_for_want_of_a_channel_at_the_same_wavevector_of_this_cell": {"lower TiN": 58.0, "upper Al3Sc": 0.0}, "change_in_the_resistance_on_every_other_k_point_percent": -5.6}, "PBEsol": {"specific_resistance_fOhm_m2": 2.42, "conductance_per_fOhm_m2": 0.2706, "perfect_crystal's_ballistic_conductance_per_fOhm_m2": {"lower TiN": 1.32, "upper Al3Sc": 0.555}, "percent_of_channels_reflected": {"lower TiN": 79.5, "upper Al3Sc": 51.2}, "percent_that_must_reflect_for_want_of_a_channel_at_the_same_wavevector_of_this_cell": {"lower TiN": 58.0, "upper Al3Sc": 1.0}, "change_in_the_resistance_on_every_other_k_point_percent": -5.9}, "LAK": {"specific_resistance_fOhm_m2": 2.76, "conductance_per_fOhm_m2": 0.2463, "perfect_crystal's_ballistic_conductance_per_fOhm_m2": {"lower TiN": 1.32, "upper Al3Sc": 0.544}, "percent_of_channels_reflected": {"lower TiN": 81.4, "upper Al3Sc": 54.8}, "percent_that_must_reflect_for_want_of_a_channel_at_the_same_wavevector_of_this_cell": {"lower TiN": 59.0, "upper Al3Sc": 0.0}, "change_in_the_resistance_on_every_other_k_point_percent": -4.6}}, "range_across_methods_as_percent_of_their_mean": 13.3, "what_it_adds_to_a_via_of_10_by_10_nm_in_r²SCAN_ohm": 26.4, "specific_resistance_if_the_join_scattered_every_electron_at_random_from_r²SCAN's_leads_fOhm_m2": 1.29}, "adhesion": {"lower TiN | upper Al3Sc": {"work_of_adhesion_J_m2": {"r²SCAN": 4.46, "PBEsol": 5.06, "RPBE": 3.58}, "work_functions_of_the_parted_faces_in_r²SCAN_eV": {"lower half": 7.12, "upper half": 4.3}}}, "with_copper_for_comparison": {"N-terminated TiN(111) | Cu(111)": {"specific_resistance_fOhm_m2": {"r²SCAN": 1.73, "PBEsol": 1.53, "LAK": 1.83}, "work_of_adhesion_J_m2": {"r²SCAN": 1.87, "PBEsol": 2.2, "RPBE": 0.97}}, "Cu(111) | Al3Sc(111)": {"specific_resistance_fOhm_m2": {"r²SCAN": 1.59, "PBEsol": 1.6, "LAK": 1.6}, "work_of_adhesion_J_m2": {"r²SCAN": 2.57, "PBEsol": 2.73, "RPBE": 1.98}}}, "bonds_and_charges_in_r²SCAN": {"lower TiN | upper Al3Sc": {"spacing_of_the_two_first_layers_A": 1.13, "their_ranges_of_heights_A": [0.14, 0.17], "pairs_of_the_two_materials": {"N-Al": {"shortest_A": 2.0, "within_2.3_A": {"per_nm2": 30.0, "mean_A": 2.0}}, "N-Sc": {"shortest_A": 2.17, "within_2.59_A": {"per_nm2": 10.0, "mean_A": 2.17}}, "Ti-Al": {"shortest_A": 2.95, "within_3.19_A": {"per_nm2": 30.0, "mean_A": 2.97}}, "Ti-Sc": {"shortest_A": 3.09, "within_3.48_A": {"per_nm2": 10.0, "mean_A": 3.09}}}, "atoms_at_the_interface": {"lower TiN": {"N": {"atoms": 4}}, "upper Al3Sc": {"Sc": {"atoms": 1}, "Al": {"atoms": 3}}}}, "the leads' deeper relaxed planes": {"lower TiN": {"Ti": {"atoms": 8}, "N": {"atoms": 8}}, "upper Al3Sc": {"Sc": {"atoms": 2}, "Al": {"atoms": 6}}}}, "structure": {"about": "The relaxed slab. Its first 16 atoms and its next 8 are perfect crystal, which the lower and the upper lead continue.", "cell_A": [[5.8823, 0.0, 0.0], [-2.9411, 5.0942, 0.0], [0.0, 0.0, 34.0]], "atoms_A": [["Ti", 1.471, 2.547, 10.207], ["Ti", 2.941, 0.0, 10.207], ["Ti", -1.471, 2.547, 10.207], ["Ti", 0.0, 0.0, 10.207], ["N", 1.471, 4.245, 8.971], ["N", 2.941, 1.698, 8.971], ["N", -1.471, 4.245, 8.971], ["N", 0.0, 1.698, 8.971], ["Ti", 0.0, 3.396, 7.736], ["Ti", 1.471, 0.849, 7.736], ["Ti", 2.941, 3.396, 7.736], ["Ti", 4.412, 0.849, 7.736], ["N", 2.941, 0.0, 6.5], ["N", 1.471, 2.547, 6.5], ["N", 0.0, 0.0, 6.5], ["N", -1.471, 2.547, 6.5], ["Sc", 2.94, 0.004, 24.706], ["Al", 1.469, 2.551, 24.706], ["Al", -1.472, 2.551, 24.706], ["Al", -0.002, 0.004, 24.706], ["Sc", 2.94, 3.4, 27.049], ["Al", 4.41, 0.853, 27.049], ["Al", 1.469, 0.853, 27.049], ["Al", -0.002, 3.4, 27.049], ["N", 0.001, 1.698, 16.556], ["N", -1.504, 4.226, 16.415], ["N", 2.942, 1.736, 16.415], ["N", 1.504, 4.226, 16.414], ["Ti", 4.399, 0.842, 15.119], ["Ti", 2.941, 3.396, 15.088], ["Ti", 1.482, 0.841, 15.119], ["Ti", 0.0, 3.41, 15.119], ["N", -1.464, 2.544, 13.915], ["N", 0.0, 0.008, 13.915], ["N", 1.465, 2.543, 13.915], ["N", 2.941, 0.001, 13.927], ["Ti", 2.942, 1.694, 12.691], ["Ti", 1.467, 4.248, 12.691], ["Ti", 0.0, 1.698, 12.7], ["Ti", -1.466, 4.247, 12.691], ["N", 2.941, 3.396, 11.443], ["N", 4.412, 0.849, 11.442], ["N", 0.0, 3.396, 11.442], ["N", 1.47, 0.849, 11.443], ["Sc", 2.942, -0.001, 17.713], ["Al", 1.518, 2.574, 17.54], ["Al", 4.365, 2.573, 17.541], ["Al", 2.941, 5.04, 17.541], ["Sc", 2.942, 3.397, 19.976], ["Al", 4.426, 0.858, 19.986], ["Al", 1.455, 0.858, 19.985], ["Al", 0.0, 3.379, 19.986], ["Sc", -0.001, 1.7, 22.32], ["Al", -1.47, 4.248, 22.35], ["Al", 1.47, 4.248, 22.35], ["Al", 2.941, 1.699, 22.35]]}, "run_times": ["r²SCAN relaxation of a bulk crystal, in our DFT code (2 atoms): 5 s on 8 vCPUs (AMD EPYC).", "r²SCAN relaxation of a bulk crystal, in our DFT code (4 atoms): 11 s on 16 vCPUs (AMD EPYC).", "r²SCAN relaxation of the bulk crystals on their common plane lattice, in our DFT code (4 atoms): 29 s on 16 vCPUs (AMD EPYC).", "search for the stack's forms with the learned potentials PET-MAD-XS and PET-MAD, 2 runs (56 atoms): 317 to 323 s each on 16 vCPUs (AMD EPYC).", "r²SCAN relaxation of the stack, in our DFT code, 4 runs (56 atoms): 131 to 198 s each on 16 vCPUs (Intel Xeon, Intel Xeon 6975P-C).", "r²SCAN single point, in our DFT code, 3 runs (20 to 56 atoms): 171 to 1,490 s each on 16 vCPUs (Intel Xeon).", "r²SCAN relaxation of one of the parted halves, in our DFT code, 2 runs (20 to 36 atoms): 36 to 68 s each on 16 vCPUs (Intel Xeon).", "PBEsol relaxation of a bulk crystal, in our DFT code, 2 runs (2 to 4 atoms): 9 to 15 s each on 16 vCPUs (AMD EPYC).", "PBEsol single point, in our DFT code, 3 runs (20 to 56 atoms): 63 to 401 s each on 16 vCPUs (AMD EPYC, Intel Xeon).", "RPBE relaxation of a bulk crystal, in our DFT code, 2 runs (2 to 4 atoms): 11 to 18 s each on 16 vCPUs (AMD EPYC).", "RPBE single point, in our DFT code, 3 runs (20 to 56 atoms): 62 to 407 s each on 16 vCPUs (Intel Xeon).", "r²SCAN transmission in our DFT code (104 atoms): 249 s on 32 vCPUs (AMD EPYC).", "PBEsol transmission in our DFT code (104 atoms): 234 s on 32 vCPUs (AMD EPYC).", "LAK transmission in our DFT code (104 atoms): 263 s on 32 vCPUs (AMD EPYC)."]}